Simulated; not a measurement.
{"formula": "Ca2AlTaO6", "space_group": "P2_1/c", "property": "the electronic and static permittivities, Born charges and optical vibrations at Γ", "method": {"name": "the dielectric response, starting from the crystal as relaxed in r²SCAN+D4", "program": "our DFT code", "run_in": "r²SCAN+D4", "as_run": ["Our DFT code calculated the response to a field by perturbation theory in r²SCAN, and the vibrations at Γ from displacements in r²SCAN+D4, for the relaxed crystal."], "by_quantity": ["birefringence: r²SCAN, of the electrons alone, at long wavelengths; in size", "electronic permittivity: r²SCAN", "refractive index: r²SCAN, of the electrons alone, at long wavelengths"], "in_general": "Perturbation theory gives the electronic permittivity and, except in most magnets, the Born charges. Where it can't take the ground state's functional, another stands in. Harmonic vibrations give the ions' part. Against measurements, r²SCAN's electronic permittivity was typically 5% off (HSE06's 2%), at worst 31% high or 66% low, and the top frequency 3%. Across 120 crystals, r²SCAN's static permittivity was typically 4% off below 20, and 21% above. Our DFT code gives the electrons' response and force constants. A repeat uses VASP. Our own scripts take slopes where runs give only forces or Berry phases, impose symmetry and sum rules, find the modes, and apply Gonze and Lee's formulas."}, "notes": ["Our DFT code calculated the response to a field by perturbation theory in r²SCAN, and the vibrations at Γ from displacements in r²SCAN+D4, for the relaxed crystal."], "values": {"electronic_permittivity": "4.0 (in r²SCAN)", "static_permittivity": 20.8, "refractive_index": "2.0 (in r²SCAN)", "birefringence": "0.015 (in r²SCAN)", "lowest_optical_vibration_at_Γ_in_cm⁻¹": 107, "highest_vibration_at_Γ_without_the_longitudinal_shift_in_cm⁻¹": 856, "highest_vibration_at_Γ_with_the_longitudinal_shift_in_cm⁻¹": 856}, "structure": {"cell": {"a": 5.35, "b": 5.413, "c": 9.28, "beta": 125.07}, "sites": [["Ca", "4e", 0.2414, 0.0363, 0.749], ["Al", "2a", 0, 0, 0], ["Ta", "2d", 0.5, 0, 0.5], ["O", "4e", 0.1697, 0.217, 0.4624], ["O", "4e", 0.2449, 0.7085, 0.4618], ["O", "4e", 0.3177, 0.0165, 0.245]], "relaxed_in": "r²SCAN+D4", "starting_structure": "a calculated one from the Open Quantum Materials Database"}, "notes_on_the_results": {"notes": ["Electronic permittivity ε∞, with the ions held: 4.00 along b, and from 3.97 to 4.03 in the plane of a and c, with a mean of 4.00. Well below the gap and above the vibrations, the mean gives a refractive index of 2.000, and the birefringence is 0.015.", "Born charges in e, as means over directions: Ca +2.46, Al +3.80, Ta +6.05, O1 −2.45 (principal values −3.66, −1.86 and −1.84), O2 −2.47 (principal values −3.74, −1.85 and −1.81), O3 −2.46 (principal values −3.69, −1.94 and −1.76).", "Static permittivity, with the ions free and the cell held: 21.1 along b, and from 19.7 to 21.4 in the plane of a and c, with a mean of 20.8. Of the 16.8 that the ions add to the mean, 2.67 comes from the vibration at 275 cm⁻¹ (kinetic energy 62% O and 33% Ta), 2.44 from that at 274 cm⁻¹ (62% O and 30% Ta) and 2.32 from that at 283 cm⁻¹ (69% O and 23% Ta). The lowest vibration that adds 0.1 or more is at 111 cm⁻¹ (69% Ta and 23% Ca), and adds 0.11. The polar vibrations' mean frequency, weighted by what each adds and taken over inverse squares, is 252 cm⁻¹.", "Optical vibrations at Γ, without the longitudinal shift, run from 107 to 856 cm⁻¹, and number 57. The lowest one's kinetic energy is 69% Ta, 19% Ca and 11% O, and the highest one's 100% O. With the field that a long polar wave brings, the polar vibrations reach 798 cm⁻¹ at most, so the highest frequency is still the 856 of one that isn't polar."]}, "run_times": {"this_calculation": ["Our DFT code, r²SCAN+D4 finite-difference Γ-point phonons with their ground state (20 atoms, 36 k-points): 55 s on 16 vCPUs (AMD EPYC).", "Our DFT code, r²SCAN DFPT permittivity and Born charges with their ground state (20 atoms, 36 k-points, further k-points of its own for the field's response): 10 s on 16 vCPUs (AMD EPYC).", "Together these used 17 vCPU-minutes."]}}